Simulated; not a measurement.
{"formula": "Ca2MgSi2O7", "space_group": "P-42_1m", "property": "relaxed structure and ground state", "method": {"name": "PBE0", "program": "dft", "in_general": "The crystal is relaxed with density functional theory in a plane-wave PAW code, using PBE0, a hybrid functional with a quarter of exact exchange, with spin. DFT starts from a learned potential's guess (PET-MAD or PET-OMat) where that lies near the starting structure, and from the starting structure too where the guess goes far. A few collinear magnetic orders are tried wherever a moment survives, and the relaxation keeps the starting symmetry unless such an order lowers it. All this is at 0 K, for perfectly ordered crystals, without zero-point energy, spin–orbit coupling, a Hubbard U or long-range dispersion forces. Here r²SCAN relaxes each crystal first and searches its magnetic orders. PBE0 then relaxes it again on a coarser k-mesh, and its energy is corrected to the usual mesh by the change that r²SCAN shows between the two. In HSE06, where we tested it, that leaves an error of about 2 meV per atom in an insulator, and up to 20 in a metal. Where both functionals give a crystal no moments and a gap of over 0.15 eV, and r²SCAN shows that the coarser mesh displaces its structure, that is corrected in the same way."}, "structure": {"cell": {"a": 7.833, "c": 5.002}, "sites": [["Ca", "4e", 0.1689, 0.6689, 0.4956], ["Mg", "2a", 0, 0, 0], ["Si", "4e", 0.3594, 0.8594, 0.0685], ["O", "2c", 0, 0.5, 0.8148], ["O", "4e", 0.3581, 0.8581, 0.749], ["O", "8f", 0.0821, 0.1851, 0.7828]], "relaxed_in": "PBE0", "starting_structure": "a calculated one from the Materials Project", "before_relaxation": {"space_group": "P-42_1m", "cell": {"a": 7.908, "c": 5.053}, "sites": [["Ca", "4e", 0.1699, 0.6699, 0.4973], ["Mg", "2a", 0, 0, 0], ["Si", "4e", 0.3591, 0.8591, 0.0693], ["O", "2c", 0, 0.5, 0.8135], ["O", "4e", 0.3573, 0.8573, 0.7495], ["O", "8f", 0.082, 0.1848, 0.7809]]}}, "values": {"volume_Å3_per_atom": 12.79, "density_g_per_cm3": 2.95, "formation_energy_eV_per_atom": -3.088, "band_gap_eV": 7.01, "least_direct_gap_eV": 7.49, "magnetic_order": "none"}, "notes_on_the_results": {"notes": ["Relaxed Ca₂MgSi₂O₇: space group P-42_1m, 24 atoms in the primitive cell, 12.79 Å³ per atom, 2.95 g/cm³", "Neighbours: Ca has 8 O at 2.40 to 2.73 Å. Mg has 4 O at 1.92 Å [MgO₄ tetrahedron]. Si has 4 O (1 at 1.60, 2 at 1.62 and 1 at 1.66 Å) [SiO₄ tetrahedron, angles 102 to 117°]. O1 has 2 Si at 1.66 Å (139° apart) and 2 Ca at 2.46 Å. O2 has 1 Si at 1.60 Å and 3 Ca (1 at 2.45 and 2 at 2.73 Å). O3 has 1 Si at 1.62 Å, 1 Mg at 1.92 Å and 2 Ca at 2.40 and 2.69 Å. The shortest Ca–Si distance is 3.00 Å, Mg–Si 3.04 Å, Si–Si 3.12 Å, Ca–Ca 3.74 Å and Ca–Mg 3.82 Å.", "Formation energy: −3.088 eV per atom, from fcc Ca (space group Fm-3m), hcp Mg (space group P6_3/mmc), Si (space group Fd-3m) and O₂ molecules.", "Magnetism: no moments.", "r²SCAN had relaxed the crystal to 12.70 Å³ per atom.", "Band gap (PBE0): 7.01 eV, indirect, from Z to Γ. The least direct gap is 7.49 eV, at Γ. On this structure r²SCAN's gap is 5.22 eV, and its least direct gap is 5.68 eV."]}, "run_times": {"this_calculation": ["The learned potential PET-MAD, first guess at the structure, which DFT may not use (24 atoms): 12 s on 4 vCPUs (Intel Xeon).", "r²SCAN single point, 4 runs (24 atoms): from 9 s (12 k-points) to 37 s (45 k-points, spin-polarised) on 4 vCPUs, summing to 93 s.", "r²SCAN relaxation (24 atoms, 45 k-points, 5 steps): 13 s on 16 vCPUs (AMD EPYC).", "PBE0 relaxation (24 atoms, 12 k-points, 5 steps): 4.5 min on 16 vCPUs (Intel Xeon).", "r²SCAN single point with band energies (24 atoms, 45 k-points, bands at 38 k-points): 9 s on 16 vCPUs (AMD EPYC).", "r²SCAN single point with band energies, 2 runs (24 atoms, 45 k-points): 26 s (bands at 7 k-points) and 32 s (bands at 13 k-points) on 4 vCPUs (Intel Xeon).", "PBE0 single point (24 atoms, 16 k-points): 19 s on 16 vCPUs (AMD EPYC).", "Together these used 93 vCPU-minutes."]}}